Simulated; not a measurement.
{"material": "amorphous Si₄₉Al₂₂B₂₁Zn₈ oxide", "family": "silicate glasses and oxynitrides", "design": {"base": "Si", "second": "Al", "second_percent": 22, "third": "Zn", "third_percent": 8, "fourth": "B", "fourth_percent": 21, "nitrogen": 0}, "nominal_atomic_percent": {"Al": 8.13, "B": 7.76, "O": 63.03, "Si": 18.11, "Zn": 2.96}, "method": "One cell of this glass, which learned potentials quenched from the melt and DFT then relaxed. One cell's values scatter about the glass's. Springs kept the hot anions from pairing. So fast a quench leaves more disorder than a real glass has, and the composition may really crystallise or unmix. VASP then calculated the cells in r²SCAN+rVV10 at one k-point, without spin. A learned potential proposes how the ions follow a strain or a field, and directions in which it slides are pinned. That can leave one cell's modulus a fifth too high. The moduli are Voigt's averages, an upper bound. Neighbours are counted within 1.32 times the cation's usual distance to its three nearest anions, and their means are over the cations. The mean bond length averages each kind of bond's median. The formation energy is from the elements' crystals and molecules, with no correction. The electrons' responses are plain r²SCAN's. The spectrum is of independent electrons on a finer mesh, with the empty bands raised by HSE06's shift. Tauc's line is fitted where α is 30,000 to 200,000 per cm, and no gap is given where it ends well below the cells' lowest transitions. The index is at 633 nm, from ε∞ in a finite field, with that spectrum's dispersion.", "check_against_measurements": {"summary": "Against measurements on dense films and bulk glasses of oxides and oxynitrides, this method's mean error, and its root-mean-square error in a change, were: density 1% low and 5% (45 cases); Young's modulus 18% low and 21% (29 cases); index 1% high and 3% (34 cases); dielectric constant κ 3% low and 37% (76 cases); Tauc gap 13% low and 23% (31 cases, and 1 with no value). Over amorphous materials of all sorts, they were 1% high and 2% for 50 bond lengths, and 1% high and 13% for 53 coordination numbers. No formation energy or thermal conductivity was compared.", "properties": {"density": {"bar": "met", "least_change_taken_as_resolved": "12%"}, "Young's modulus": {"bar": "missed, with an error in a change of 21% (23% among films), against a bar of 11% and 64% for predicting no change", "least_change_taken_as_resolved": "26%"}, "refractive index": {"bar": "missed, with an error in a change of 4.1% among films, against a bar of 3.5% and 19% for predicting no change", "least_change_taken_as_resolved": "7%"}, "dielectric constant κ": {"bar": "missed, with an error in a change of 37% (45% among films), against a bar of 15% and 90% for predicting no change", "least_change_taken_as_resolved": "57%"}, "Tauc gap": {"bar": "missed, with an error in a change of 23%, against a bar of 9% and 39% for predicting no change", "least_change_taken_as_resolved": "26%"}, "mean bond length": {"bar": "missed, with an error in a change of 2.7% among films, against a bar of 2% and 22% for predicting no change", "least_change_taken_as_resolved": "4%"}, "mean coordination number": {"bar": "missed, with an error in a change of 13% (15% among films), against a bar of 10% and 69% for predicting no change", "least_change_taken_as_resolved": "17%"}}}, "atoms_in_the_cell": {"Al": 9, "B": 7, "O": 63, "Si": 18, "Zn": 3}, "density_g_per_cm3": 2.529, "youngs_modulus_gpa": 64.4, "mean_coordination": 3.865, "mean_bond_length_angstrom": 1.658, "formation_energy_ev_per_atom": -2.808, "static_dielectric_constant": 5.342, "refractive_index": 1.536, "tauc_gap_ev": 6.232, "bulk_modulus_gpa": 29.2, "shear_modulus_gpa": 28.435, "electronic_dielectric_constant": 2.331, "hse06_gap_between_levels_at_gamma_ev": 5.238, "failures": [], "structure_from_the_learned_potential": {"cubic_cell_side_angstrom": 11.109, "positions_angstrom": {"Al": [[6.932, 0.775, 4.706], [3.108, 2.483, 10.581], [6.198, 6.884, 9.464], [9.323, 1.242, 6.862], [5.735, 9.84, 0.146], [2.798, 8.564, 1.128], [9.695, 4.429, 7.353], [1.101, 0.744, 5.723], [9.912, 4.322, 0.174]], "B": [[4.588, 1.666, 5.878], [1.363, 9.387, 10.567], [7.425, 4.21, 10.312], [6.796, 5.132, 4.138], [2.901, 4.875, 6.781], [4.789, 10.235, 5.803], [9.008, 9.93, 3.994]], "O": [[1.413, 1.797, 2.443], [4.363, 6.613, 9.845], [7.145, 9.359, 1.032], [3.958, 1.614, 7.036], [0.446, 5.247, 10.84], [0.654, 9.933, 9.554], [10.578, 6.248, 3.498], [1.503, 2.329, 5.123], [9.241, 9.83, 2.663], [8.343, 7.455, 2.535], [0.92, 7.658, 5.056], [1.299, 10.244, 4.837], [8.526, 5.602, 6.937], [7.919, 10.534, 4.523], [10.135, 0.255, 7.931], [5.377, 9.823, 6.929], [3.671, 4.57, 7.719], [7.153, 2.954, 10.865], [8.108, 5.221, 3.796], [6.161, 6.6, 7.738], [2.448, 8.632, 2.976], [1.277, 4.384, 2.06], [5.885, 4.419, 3.373], [3.148, 1.253, 0.665], [1.87, 6.407, 8.876], [11.045, 4.814, 8.309], [5.208, 0.432, 5.34], [9.571, 8.488, 0.422], [4.819, 2.773, 5.173], [1.795, 0.273, 7.182], [7.767, 7.334, 10.018], [3.852, 9.573, 5.093], [2.155, 5.186, 5.815], [10.568, 3.083, 3.438], [10.448, 1.386, 5.527], [9.298, 5.263, 1.437], [4.748, 2.702, 10.003], [2.433, 8.436, 10.311], [8.742, 4.463, 10.012], [4.358, 9.214, 0.973], [2.315, 1.921, 9.157], [10.45, 7.117, 9.498], [3.165, 0.118, 3.199], [6.356, 5.696, 5.298], [6.406, 5.078, 10.008], [1.327, 9.576, 0.77], [3.569, 8.318, 7.99], [6.709, 1.663, 8.655], [9.275, 9.242, 8.968], [7.604, 1.484, 6.244], [10.668, 2.869, 0.761], [0.137, 9.134, 7.104], [6.55, 3.953, 7.215], [5.635, 8.991, 9.543], [4.042, 2.561, 2.71], [8.942, 2.825, 7.665], [9.927, 9.426, 4.9], [10.581, 4.093, 5.81], [6.561, 1.876, 3.467], [2.84, 4.229, 11.029], [2.167, 6.687, 1.274], [5.962, 0.453, 10.894], [3.83, 10.826, 8.811]], "Si": [[2.734, 9.879, 3.938], [4.645, 9.494, 8.361], [8.499, 8.802, 1.615], [0.389, 5.943, 9.31], [0.397, 2.989, 2.107], [10.623, 9.92, 8.408], [0.231, 9.003, 5.513], [7.283, 2.583, 7.498], [2.931, 0.895, 8.123], [9.18, 8.009, 10.024], [3.091, 7.401, 9.223], [6.919, 5.562, 6.818], [1.817, 5.171, 0.753], [11.092, 2.843, 4.928], [5.342, 2.918, 3.595], [9.096, 6.041, 2.795], [6.133, 1.862, 10.213], [2.973, 1.419, 2.223]], "Zn": [[1.019, 7.241, 2.956], [4.538, 4.61, 9.464], [0.411, 5.782, 5.229]]}}, "structure_relaxed_by_dft": {"cubic_cell_side_angstrom": 11.001, "positions_angstrom": {"Al": [[6.807, 0.781, 4.569], [3.095, 2.443, 10.484], [6.155, 6.843, 9.392], [9.256, 1.176, 6.751], [5.77, 9.73, 0.229], [2.86, 8.382, 1.201], [9.602, 4.39, 7.302], [1.148, 0.809, 5.614], [9.827, 4.181, 0.059]], "B": [[4.533, 1.718, 5.822], [1.415, 9.335, 10.585], [7.398, 4.171, 10.126], [6.67, 5.072, 4.06], [2.845, 4.932, 6.657], [4.743, 10.18, 5.785], [8.882, 9.811, 4.059]], "O": [[1.309, 1.625, 2.4], [4.35, 6.56, 9.785], [7.233, 9.356, 1.098], [4.009, 1.682, 7.033], [0.436, 5.173, 10.729], [0.71, 9.934, 9.596], [10.427, 6.105, 3.284], [1.52, 2.399, 5.005], [9.353, 9.349, 2.868], [8.088, 7.184, 2.431], [0.564, 7.669, 4.93], [1.24, 10.157, 4.802], [8.457, 5.58, 6.859], [7.675, 10.386, 4.215], [10.097, 0.309, 7.904], [5.39, 9.821, 6.903], [3.62, 4.587, 7.583], [7.158, 2.922, 10.716], [7.998, 4.998, 3.745], [6.113, 6.577, 7.664], [2.435, 8.457, 3.04], [1.283, 4.229, 2.008], [5.698, 4.46, 3.278], [3.1, 1.164, 0.63], [1.876, 6.399, 8.819], [0.016, 4.738, 8.184], [5.109, 0.475, 5.257], [9.59, 8.248, 0.533], [4.705, 2.818, 5.091], [1.88, 0.298, 7.04], [7.701, 7.282, 10.012], [3.79, 9.478, 5.139], [2.09, 5.299, 5.714], [10.407, 3.031, 3.34], [10.392, 1.398, 5.452], [9.073, 5.012, 1.322], [4.73, 2.65, 9.891], [2.493, 8.419, 10.269], [8.712, 4.393, 9.735], [4.423, 9.053, 1.072], [2.256, 1.949, 9.063], [10.345, 7.037, 9.348], [3.139, 0.067, 3.194], [6.282, 5.675, 5.218], [6.372, 5.029, 9.866], [1.364, 9.419, 0.914], [3.584, 8.285, 7.926], [6.667, 1.604, 8.535], [9.221, 9.237, 9.053], [7.534, 1.415, 6.111], [10.577, 2.736, 0.647], [0.192, 9.046, 7.173], [6.486, 3.906, 7.104], [5.634, 8.919, 9.504], [3.886, 2.546, 2.65], [8.867, 2.771, 7.513], [9.691, 9.705, 5.195], [10.443, 4.098, 5.708], [6.43, 1.926, 3.371], [2.852, 4.183, 10.898], [2.15, 6.602, 1.249], [5.96, 0.436, 10.831], [3.825, 10.775, 8.785]], "Si": [[2.691, 9.737, 3.961], [4.656, 9.457, 8.325], [8.471, 8.58, 1.687], [0.411, 5.873, 9.201], [0.358, 2.865, 2.027], [10.57, 9.888, 8.451], [0.119, 9.03, 5.573], [7.219, 2.529, 7.369], [2.941, 0.939, 8.054], [9.134, 7.918, 9.998], [3.101, 7.377, 9.165], [6.851, 5.531, 6.732], [1.815, 5.091, 0.751], [10.975, 2.862, 4.829], [5.192, 2.948, 3.504], [8.922, 5.808, 2.679], [6.122, 1.82, 10.099], [2.89, 1.332, 2.188]], "Zn": [[0.776, 7.384, 2.82], [4.493, 4.564, 9.32], [0.317, 5.768, 5.083]]}}, "run_times": ["melt and quench on the learned potential PET-MAD-S 1.6 (with VASP's single points, to correct its pressure), 6 runs (100 to 103 atoms): 7,280 to 7,666 s each on 4 vCPUs (AMD EPYC).", "r²SCAN+rVV10 relaxation in VASP, 6 runs (100 to 103 atoms): 454 to 1,492 s each on 16 vCPUs (AMD EPYC, Intel Xeon).", "r²SCAN response to a field in VASP, 4 runs (100 atoms): 691 to 902 s each on 16 vCPUs (AMD EPYC, Intel Xeon).", "r²SCAN+rVV10 force constants in VASP, 4 runs (100 atoms): 621 to 1,443 s each on 16 vCPUs (AMD EPYC, Intel Xeon).", "r²SCAN+rVV10 elastic constants in VASP, 6 runs (100 to 103 atoms): 1,265 to 2,679 s each on 16 vCPUs (AMD EPYC, Intel Xeon).", "HSE06 levels in VASP, 4 runs (100 atoms): 147 to 217 s each on 16 vCPUs (AMD EPYC, Intel Xeon).", "r²SCAN optical spectrum in VASP, 4 runs (100 atoms): 335 to 818 s each on 16 vCPUs (AMD EPYC, Intel Xeon).", "r²SCAN response to a field in VASP (again, by damped steps, as the Born charges had missed their sum rule), 2 runs (100 atoms): 1,583 to 1,801 s each on 16 vCPUs (AMD EPYC)."]}